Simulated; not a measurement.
{"property": "how strain changes a hop's barrier", "host": "bixbyite Y2O3", "formula": "Y2O3", "defect": "Zr on a site of Y paired with a vacancy of Y", "symbol": "Zr_Y–v_Y", "method": "Plane-wave PAW DFT, in a supercell of 160 sites with one k-point away from Γ, Gaussian smearing of 0.01 eV and no symmetry, at 0 K and without vibrations, dispersion or spin–orbit coupling. The starts are the lowest form and the highest saddle of the lowest path for long-range travel that a search with elastic bands had found in r²SCAN, without strain and with an older build. That path keeps the vacancy within 5.2 Å of the guest. r²SCAN relaxed the atoms to 0.005 eV/Å without strain, and to 0.01 at each strain of the series. The saddle, to twice those forces, came from a minimum-mode search that tested its curvature and order once but not its ends, and was mostly followed by relaxations across that mode and our own Newton steps along it. HSE06 and PBEsol each moved the atoms again, without strain. Each method has its own lattice and elastic constants, and its cutoff's middle is 570 eV in r²SCAN, 510 eV in HSE06 and 510 eV in PBEsol. Each relaxed cell was searched for lower electronic states. A strained one starts from the unstrained structure and magnetic order, so another form may come lower under strain. Dipoles come from the stress less the perfect supercell's, averaged over the defect's own symmetry. Charged formation energies have Kumagai and Oba's correction, with r²SCAN's static permittivity and its slope in the strain. Their dipoles take the band edge's own slope, in place of the program's estimated offset. A barrier is a plain difference of energies.", "known_error": "This kind missed its check against measurements. The main methods missed five measured migration volumes, all small, by 93% of their mean size on average. Only one was in a host with a gap, germanium, where r²SCAN has the right sign but over twice the size. No saddle's anisotropy was checked. A migration volume can depend on the supercell's size, mostly in oxides and Ge. In r²SCAN a larger supercell changed 13 of 77 migration volumes by over 10% and 0.5 Å³, with a median of 19% among those. Ten of them were among the 32 in oxides, and two among the five in Ge.", "definitions": "Strain and stress are positive in tension. The conventional cell's a lies along x and its b in the plane of x and y, and tensors are listed as xx, yy, zz, yz, xz and xy. The elastic dipole is minus the formation energy's slope in the strain, with the atoms' chemical potentials fixed. The relaxation volume is that energy's slope in the pressure, where 1 Å³ is 6.24 meV/GPa. It's the crystal's change of volume at a fixed number of sites. An atom's listed neighbours are only its nearest, and may leave out bonds that are over about a tenth longer. So these volumes and the series leave out the new site that a vacancy's atom may take elsewhere, which its formation volume and enthalpy would include. A charged defect's values depend on where its electrons go, and have the Fermi level tied to the valence band's top unless they name the conduction band. Where a strain splits either edge, dipoles and slopes take its mean. The barrier is the saddle's energy over the lowest form's, which needn't lie beside it, and leaves out the defect's formation. The migration dipole is the saddle's less the mean over the lowest form's orientations, and a positive migration volume means that pressure raises the barrier. Under biaxial strain the crystal is a film on the named plane with a free face, and under uniaxial stress a bar along the named direction with free sides, both by linear elasticity. Slopes are for the printed orientation under each equivalent plane or direction. The series takes at each sign the one that lowers the energy most, as if the defect could turn, and does so for the form and the saddle separately, so it gives the easiest copy of this hop, which needn't be enough for long-range travel. The barrier's slopes hold only while a strain splits the lowest form's orientations by less than kT.", "notes": ["Another saddle on the path lay within 0.15 eV of this one, and could become the highest under strain.", "This charge needn't be the stable one at a given Fermi level.", "The series changes the barrier by more than the margin at which the search met another form. No such rival was strained, so at the larger strains this needn't be the barrier to travel."], "host_crystal": {"space_group": "Ia-3", "a_b_c_Å": {"r²SCAN": [10.609, 10.609, 10.609], "HSE06": [10.587, 10.587, 10.587], "PBEsol": [10.544, 10.544, 10.544]}, "volume_per_atom_Å3": {"r²SCAN": 14.93, "HSE06": 14.83, "PBEsol": 14.65}, "bulk_modulus_GPa": {"r²SCAN": 149, "HSE06": 149, "PBEsol": 149}, "elastic_constants_in_r²SCAN_GPa": {"C11": 223, "C12": 112, "C44": 75}, "band_gap_eV": {"r²SCAN": 4.67, "HSE06": 5.69, "PBEsol": 4.12}, "gap_under_pressure_meV_per_GPa": {"r²SCAN": 27.2, "HSE06": 28.9, "PBEsol": 25.6}}, "lowest_form": {"charge": -2, "net_spin_μB": 0, "structure_in_r²SCAN": {"point_group_within_0.1_Å": "1", "in_words": "One Zr has 6 O at 1.99 to 2.29 Å, and lies on a site of Y, which in the perfect crystal has 6 neighbours at a mean 2.28 Å. A site of Y, which in the perfect crystal has 6 neighbours at a mean 2.28 Å, is empty, with 6 O at 2.55 to 2.69 Å from its middle. The host's other largest moves are O by 0.46 Å, O by 0.36 Å, O by 0.35 Å and O by 0.33 Å.", "nearest_atoms_Å": ["Zr 1.31 0.01 -1.15", "O 0.04 -1.45 -0.69", "O 0.28 1.51 -0.14", "O 0.27 0.91 -2.77", "O 2.47 -0.96 -2.71", "O 2.96 1.30 -0.41", "O 2.61 -1.41 0.09", "O -3.01 1.24 -0.37", "O 0.39 -1.26 2.67", "O -2.58 1.52 2.87", "O -2.85 -1.74 2.42"]}, "Bader_charges_and_volumes_in_r²SCAN": "Zr +2.62 e and 11.0 Å³; the perfect host's O -1.47 e and 16.2 Å³; the perfect host's Y +2.21 e and 12.9 Å³", "elastic_dipole_eV": {"r²SCAN": [4.0, 1.5, 3.1, 3.4, 2.3, 4.4], "HSE06": [4.4, 1.8, 3.6, 3.3, 2.2, 4.4], "PBEsol": [3.9, 1.5, 3.1, 3.2, 2.3, 4.2]}, "relaxation_volume_Å3": {"r²SCAN": 3.1, "HSE06": 3.5, "PBEsol": 3.1}, "relaxation_volume_with_the_Fermi_level_at_the_conduction_band_Å3": {"r²SCAN": -5.6, "HSE06": -5.8, "PBEsol": -5.1}}, "saddle": {"charge": -2, "net_spin_μB": 0, "structure_in_r²SCAN": {"point_group_within_0.1_Å": "1", "in_words": "One Zr lies between the sites, with 4 O at 1.90 to 2.12 Å. A site of Y, which in the perfect crystal has 6 neighbours at a mean 2.28 Å, is empty, with 1 O at 2.11 Å and 5 O at 2.45 to 2.64 Å from its middle. A site of Y, which in the perfect crystal has 6 neighbours at a mean 2.28 Å, is empty, with 1 O at 2.08 Å, 3 O at 2.29 to 2.37 Å and 2 O at 2.55 to 2.60 Å from its middle. The host's other largest moves are O by 0.64 Å, O by 0.48 Å, O by 0.38 Å and O by 0.35 Å.", "nearest_atoms_Å": ["Zr -0.34 0.37 0.13", "O 1.45 -0.24 0.13", "O -0.95 -0.29 1.95", "O -1.26 2.15 -0.32", "O -1.05 -0.02 -1.83", "O 1.67 2.56 -0.09", "O -1.50 -2.87 0.10", "O 1.68 2.26 3.08", "O -1.52 2.72 2.66", "O -1.08 -3.22 -3.08", "O 1.72 -3.38 -0.13", "O 1.93 -0.40 -2.89"]}, "Bader_charges_and_volumes_in_r²SCAN": "Zr +2.54 e and 12.9 Å³", "elastic_dipole_eV": {"r²SCAN": [14.4, 11.2, -1.7, 1.5, -3.9, -4.5], "HSE06": [15.8, 12.9, -0.6, 1.7, -3.9, -3.9], "PBEsol": [14.0, 10.6, -1.4, 1.3, -3.7, -4.4]}, "relaxation_volume_Å3": {"r²SCAN": 8.6, "HSE06": 10.1, "PBEsol": 8.3}, "relaxation_volume_with_the_Fermi_level_at_the_conduction_band_Å3": {"r²SCAN": -0.1, "HSE06": 0.8, "PBEsol": 0.1}}, "hop": {"largest_moves_between_its_ends": "Zr by (0.8, 1.6, 1.3) Å", "barrier_eV": {"r²SCAN": 3.38, "HSE06": 3.4, "PBEsol": 3.28}, "migration_dipole_eV": {"r²SCAN": [11.5, 8.4, -4.6, 1.5, -3.9, -4.5], "HSE06": [12.6, 9.7, -3.9, 1.7, -3.9, -3.9], "PBEsol": [11.1, 7.8, -4.3, 1.3, -3.7, -4.4]}, "migration_volume_Å3": {"r²SCAN": 5.5, "HSE06": 6.6, "PBEsol": 5.2}, "slopes_of_the_barrier": {"meV_per_%_of_biaxial_strain": {"(0 0 1)": {"r²SCAN": -245, "HSE06": -260, "PBEsol": -232}, "(0 1 0)": {"r²SCAN": 14, "HSE06": 8, "PBEsol": 11}, "(1 0 0)": {"r²SCAN": 78, "HSE06": 65, "PBEsol": 79}}, "meV_per_%_of_strain_under_uniaxial_stress": {"[1 1 0]": {"r²SCAN": -44, "HSE06": -58, "PBEsol": -40}, "[1 -1 0]": {"r²SCAN": -153, "HSE06": -151, "PBEsol": -146}, "[1 0 -1]": {"r²SCAN": -41, "HSE06": -43, "PBEsol": -40}, "[1 0 1]": {"r²SCAN": 53, "HSE06": 50, "PBEsol": 49}, "[0 1 -1]": {"r²SCAN": 49, "HSE06": 46, "PBEsol": 48}, "[0 1 1]": {"r²SCAN": 13, "HSE06": 6, "PBEsol": 16}}}, "classical_rates_with_an_assumed_prefactor_of_1e13_per_s": {"at_400_°C": {"log10_of_hops_per_s": {"r²SCAN": -12.3, "HSE06": -12.5, "PBEsol": -11.6}, "factor_at_1_GPa_of_pressure": {"r²SCAN": 0.55, "HSE06": 0.49, "PBEsol": 0.57}, "range_of_the_methods_in_decades": 0.9}}}, "agreement_of_the_methods": "Each of the defect's volumes and slopes has 3 methods. Of the 14 that aren't close to zero, they differ on the sign of 1 (the volume of the saddle at the conduction band), and their range is a median 15% of the largest size.", "series_in_r²SCAN": {"hydrostatic_pressure": {"volume_change_%": [-1.5, 0.0, 1.5], "pressure_GPa": [2.31, 0.0, -2.16], "lowest_form": {"mean_distance_from_Zr_to_its_5_nearest_O_Å": [2.11, 2.118, 2.126], "mean_distance_from_an_empty_site_of_Y_to_its_neighbours_Å": [2.587, 2.617, 2.647]}, "saddle": {"mean_distance_from_Zr_to_its_4_nearest_O_Å": [2.026, 2.026, 2.025], "mean_distance_from_an_empty_site_of_Y_to_its_neighbours_Å": [2.404, 2.43, 2.457]}, "barrier_eV": [3.443, 3.375, 3.29]}, "biaxial_strain_on_(0 0 1)_unless_another_is_named": {"strain_%": [-2.0, -1.0, 0.0, 1.0, 2.0], "stress_GPa": [-4.7, -2.29, 0.0, 2.16, 4.2], "volume_change_per_unit_strain": 0.99, "lowest_form": {"plane": ["(1 0 0)", "(1 0 0)", null, "(0 1 0)", "(0 1 0)"], "mean_distance_from_Zr_to_its_5_nearest_O_Å": [2.103, 2.111, 2.118, 2.122, 2.125], "mean_distance_from_an_empty_site_of_Y_to_its_neighbours_Å": [2.581, 2.599, 2.617, 2.64, 2.663]}, "saddle": {"plane": ["(1 0 0)", "(1 0 0)", null, "(0 0 1)", "(0 0 1)"], "mean_distance_from_Zr_to_its_4_nearest_O_Å": [2.028, 2.027, 2.026, 2.021, 2.018], "mean_distance_from_an_empty_site_of_Y_to_its_neighbours_Å": [2.393, 2.411, 2.43, 2.453, 2.475]}, "barrier_eV": [3.226, 3.31, 3.375, 3.147, 2.905]}, "uniaxial_stress_along_[1 1 0]_unless_another_is_named": {"strain_%": [-1.0, 0.0, 1.0], "stress_GPa": [-1.81, 0.0, 1.76], "volume_change_per_unit_strain": 0.4, "lowest_form": {"direction": ["[1 -1 0]", null, "[1 1 0]"], "mean_distance_from_Zr_to_its_5_nearest_O_Å": [2.118, 2.118, 2.122], "mean_distance_from_an_empty_site_of_Y_to_its_neighbours_Å": [2.612, 2.617, 2.626]}, "saddle": {"direction": ["[1 0 1]", null, "[1 -1 0]"], "mean_distance_from_Zr_to_its_4_nearest_O_Å": [2.025, 2.026, 2.028], "mean_distance_from_an_empty_site_of_Y_to_its_neighbours_Å": [2.428, 2.43, 2.437]}, "barrier_eV": [3.376, 3.375, 3.276]}}, "run_times": ["r²SCAN relaxation and search for lower states of the perfect supercell, in the DFT code (160 atoms): 117 s on 16 vCPUs (AMD EPYC).", "r²SCAN relaxation and search for lower states, in the DFT code (159 atoms): 324 s on 16 vCPUs (AMD EPYC 9755).", "r²SCAN relaxations and searches for lower states under strain of the perfect supercell, in the DFT code, 7 runs (160 atoms): 205 to 550 s each on 16 vCPUs (AMD EPYC).", "r²SCAN relaxations and searches for lower states under strain, in the DFT code (159 atoms): 3,187 s on 16 vCPUs (Intel Xeon).", "r²SCAN saddle search and search for lower states, in the DFT code (159 atoms): 996 s on 16 vCPUs (AMD EPYC 9755).", "r²SCAN saddle searches and searches for lower states under strain, in the DFT code (159 atoms): 1,296 s on 16 vCPUs (AMD EPYC).", "HSE06 relaxation and search for lower states of the perfect supercell, in the DFT code (160 atoms): 39 s on one H200.", "HSE06 relaxation and search for lower states, in the DFT code (159 atoms): 38 s on one H100.", "HSE06 saddle search and search for lower states, in the DFT code (159 atoms): 46 s on one H100.", "PBEsol relaxation and search for lower states of the perfect supercell, in the DFT code (160 atoms): 136 s on 8 vCPUs (AMD EPYC).", "PBEsol relaxation and search for lower states, in the DFT code (159 atoms): 1,104 s on 8 vCPUs (Intel Xeon).", "PBEsol saddle search and search for lower states, in the DFT code (159 atoms): 355 s on 8 vCPUs (Intel Xeon)."]}